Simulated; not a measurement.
{"formula": "Sc4CuZn2Al", "space_group": "R-3m", "property": "electric field gradients and quadrupole couplings", "method": {"name": "r²SCAN", "program": "our DFT code", "known_error": "In our tests on 74 crystals, 83 quadrupole couplings of various elements lay typically 10% from the measured ones, and within 25% four times in five, though small ones can be far off."}, "notes": ["The gradients are for atoms at rest. Vzz is the tensor's principal value of largest size. A coupling is the size of eQVzz/h, for the isotope's tabulated quadrupole moment Q (Stone, IAEA, INDC(NDS)-0833, 2021). A site's number counts its element's sites in the structure's order."], "caution": "Some of these results are doubtful; see the notes after them.", "structure": {"cell": {"a": 4.702, "c": 22.961}, "sites": [["Sc", "6c", 0, 0, 0.1202], ["Sc", "6c", 0, 0, 0.371], ["Cu", "3a", 0, 0, 0], ["Zn", "6c", 0, 0, 0.2462], ["Al", "3b", 0, 0, 0.5]], "relaxed_in": "r²SCAN", "starting_structure": "a calculated one from the Alexandria database"}, "values": {"sites": {"Sc1": {"Vzz_1e21_V_per_m2": -0.53, "asymmetry": 0.0, "isotope": "45Sc", "quadrupole_coupling_size_MHz": 2.79, "highest_NQR_line_MHz": 0.599}, "Sc2": {"Vzz_1e21_V_per_m2": 0.44, "asymmetry": 0.0, "isotope": "45Sc", "quadrupole_coupling_size_MHz": 2.34, "highest_NQR_line_MHz": 0.501}, "Cu": {"Vzz_1e21_V_per_m2": 1.55, "asymmetry": 0.0, "Vzz_axis": "along c (towards a neighbouring Sc)", "isotope": "63Cu", "quadrupole_coupling_size_MHz": 8.22, "highest_NQR_line_MHz": 4.11}, "Zn": {"Vzz_1e21_V_per_m2": -0.04}, "Al": {"Vzz_1e21_V_per_m2": -0.42, "asymmetry": 0.0, "isotope": "27Al", "quadrupole_coupling_size_MHz": 1.48, "highest_NQR_line_MHz": 0.444}}}, "ground_state": {"method": "r²SCAN", "program": "our DFT code", "energy_above_hull_meV_per_atom": 9, "magnetic_order": "none"}, "repeats": [{"of": "a calculation of field gradients", "report": ["Electric field gradients at Cu, by VASP in r²SCAN, for the crystal at rest. Vzz is the tensor's principal value of largest size, in 10²¹ V/m², and η its asymmetry. C_Q is the size of eQVzz/h, for ⁶³Cu, which has spin 3/2 and Q = −220 mb. Every atom is held where it was in our DFT code's calculation of the field gradients.", "Cu: Vzz = +1.49 along c (towards a neighbouring Sc) and η = 0, so ⁶³Cu has C_Q = 7.93 MHz and its NQR line at 3.97 MHz.", "Vzz at other sites: Sc1 −0.57, Sc2 +0.48, Zn −0.02, Al −0.41.", "In our tests in r²SCAN, gradients of over 10²¹ V/m² differed between the two codes by 2.5% in the median, and by 14% or more at one site in ten.", "The number of sites follows from the structure, which the repeat holds, so it isn't checked."]}], "notes_on_the_results": {"notes": ["By Löwdin's projections, Cu's d orbitals hold 9.68 electrons, and dxy + dx²−y² − (dxz + dyz)/2 − dz² is 0.00, with z along the axis of Vzz. These counts move charge from anions to cations, so they compare only between sites with like neighbours, and to about 0.03 electron. A positive imbalance makes Vzz more positive, but uneven p orbitals, which aren't counted, often outweigh it.", "At Sc1, Sc2, Zn and Al, a coarser mesh of k-points may change the gradient by up to a quarter, or by 0.04 × 10²¹ V/m² where it is small.", "At Zn the asymmetry comes out as 0.00, and 67Zn's coupling and highest NQR line as 0.109 and 0.033 MHz. Only Vzz is given as a value, and it shows only that the gradient is near zero, since in a metal so small a one may be mostly the k-mesh's noise."]}, "run_times": {"this_property": ["Our DFT code, r²SCAN single point with electric field gradients, 2 runs (8 atoms): 9 s (1,372 k-points) and 17 s (2,916 k-points) on 16 vCPUs (AMD EPYC).", "Our DFT code, r²SCAN single point (8 atoms, 784 k-points): 25 s on 4 vCPUs (AMD EPYC).", "Together these used 8.6 vCPU-minutes."]}}